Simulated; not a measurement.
{"formula": "Rb2SrYbAs2", "space_group": "P-4m2", "property": "spin–orbit splittings at the band edges", "method": {"name": "r²SCAN with spin–orbit coupling", "program": "dft", "known_error": "In our tests on 11 semiconductors with no atom heavier than tellurium, r²SCAN's split-off energies were typically 5% under the measured ones (in Carrier and Wei, arXiv:cond-mat/0403409), while its gaps are usually too narrow, and its spin splittings have had only one test against measurement (Sakano et al., arXiv:1205.3005)."}, "notes": ["The bands, and so the gap, were made self-consistent with spin–orbit coupling, with no atom moved.", "The remaining notes are on the crystal's structure and ground state.", "r²SCAN binds trivalent Yb too weakly, by about 0.6 eV for each Yb atom beyond its usual error, and divalent YbCl₂ by 0.4, in our tests against measurement.", "r²SCAN puts ytterbium's filled 4f states too high, so the real gap may be much wider than r²SCAN's.", "With spin–orbit coupling a gap in r²SCAN+rVV10 is usually too narrow, so it needn't be nearer the real one than the gap without."], "structure": {"cell": {"a": 5.232, "c": 7.964}, "sites": [["Rb", "2g", 0, 0.5, 0.377], ["Sr", "1a", 0, 0, 0], ["Yb", "1b", 0.5, 0.5, 0], ["As", "2g", 0, 0.5, 0.8103]], "relaxed_in": "r²SCAN+rVV10", "starting_structure": "a calculated one from the Open Quantum Materials Database"}, "values": {"r²SCAN_gap_without_the_coupling_eV": 0.12, "r²SCAN_gap_with_the_coupling_eV": 0.0}, "ground_state": {"method": "r²SCAN+rVV10", "program": "dft", "energy_above_hull_meV_per_atom": 53, "magnetic_order": "none"}, "notes_on_the_results": {"notes": ["With the coupling any gap is under 0.05 eV in this functional, so there are no band edges to tell of.", "The remaining notes are on the crystal's structure and ground state.", "Spin–orbit coupling takes the ground state's density of states at the Fermi level from 0.00 to 2.72 per eV per atom."]}, "run_times": {"this_property": ["r²SCAN single point, 2 runs (6 atoms): 5 s (36 k-points) and 19 s (245 k-points) on 4 vCPUs.", "r²SCAN single point with band energies, 2 runs (6 atoms, 100 k-points): 13 s (bands at 77 k-points) and 14 s (bands at 10 k-points) on 4 vCPUs.", "r²SCAN+SOC single point with band energies (6 atoms, 64 k-points, with a search for the band edges over many further k-points): 49 s on 16 vCPUs (Intel Xeon).", "Together these used 16 vCPU-minutes."]}}